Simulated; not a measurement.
{"formula": "Ag2HgGeTeS3", "space_group": "Cm", "property": "electric field gradients and quadrupole couplings", "method": {"name": "r²SCAN+rVV10", "program": "dft", "known_error": "These runs use's own PAW data, which differ from the ground state's."}, "notes": ["The gradients are for atoms at rest. Vzz is the tensor's principal value of largest size. A coupling is the size of eQVzz/h, for the isotope's tabulated quadrupole moment Q (Stone, IAEA, INDC(NDS)-0833, 2021). A site's number counts its element's sites in the structure's order.", "Spin–orbit coupling is left out, which can move the gradients at and beside Hg and Te. In our tests it moved some heavy elements' by next to nothing, and Bi's in Bi₂Se₃ by over half.", "We haven't compared a gradient at Hg with measurement, so the known error doesn't cover it.", "The remaining notes are on the crystal's structure and ground state.", "The ground state's two gaps alone don't show whether spin–orbit coupling has inverted the bands.", "r²SCAN+rVV10 puts Cu's and Ag's filled d levels too high, so such a compound's gap is typically 0.6 to 1.1 eV too narrow, and can close."], "caution": "Some of these results are doubtful; see the notes after them.", "structure": {"cell": {"a": 8.299, "b": 7.958, "c": 7.138, "beta": 124.11}, "sites": [["Ag", "4b", 0, 0.1998, 0], ["Hg", "2a", 0.4426, 0, 0.4773], ["Ge", "2a", 0.9406, 0, 0.4613], ["Te", "2a", 0.314, 0, 0.7558], ["S", "2a", 0.8217, 0, 0.6727], ["S", "4b", 0.3537, 0.2756, 0.2333]], "relaxed_in": "r²SCAN+rVV10", "starting_structure": "a calculated one from the Open Quantum Materials Database"}, "values": {"sites": {"Ag": {"Vzz_1e21_V_per_m2": 6.68, "asymmetry": 0.83}, "Hg": {"Vzz_1e21_V_per_m2": 18.4, "asymmetry": 0.69, "Vzz_axis": "at 37° to its shortest bond (to S)", "isotope": "201Hg", "quadrupole_coupling_size_MHz": 172, "highest_NQR_line_MHz": 92.7}, "Ge": {"Vzz_1e21_V_per_m2": 1.32, "asymmetry": 0.62, "isotope": "73Ge", "quadrupole_coupling_size_MHz": 6.24, "highest_NQR_line_MHz": 1.01}, "Te": {"Vzz_1e21_V_per_m2": -50.1, "asymmetry": 0.64}, "S1": {"Vzz_1e21_V_per_m2": 13.2, "asymmetry": 0.99, "isotope": "33S", "quadrupole_coupling_size_MHz": 22.1, "highest_NQR_line_MHz": 12.7}, "S2": {"Vzz_1e21_V_per_m2": 11.7, "asymmetry": 0.49, "isotope": "33S", "quadrupole_coupling_size_MHz": 19.7, "highest_NQR_line_MHz": 10.2}}}, "ground_state": {"method": "r²SCAN+rVV10", "program": "dft", "energy_above_hull_meV_per_atom": 37, "magnetic_order": "none"}, "notes_on_the_results": {"notes": ["Where the asymmetry is near 1, Vzz's sign and axis say little."]}, "run_times": {"this_property": ["r²SCAN+rVV10 single point with electric field gradients (8 atoms, 200 k-points): 26 s on 4 vCPUs (Intel Xeon)."]}}